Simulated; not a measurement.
{"formula": "BaCu2Ga3", "space_group": "Cmcm", "property": "optical response and colour of a metal", "method": {"name": "r²SCAN", "program": "dft", "known_error": "In our tests on 21 metals, its reflectance near 633 nm missed the measured one by 4 percentage points in the median, but by 19 to 28 in copper, TiN and AuAl₂, and in an earlier test by 38 in VN."}, "notes": ["The spectrum is that of independent particles, without local fields or spin–orbit coupling. The free electrons' damping isn't calculated, but taken as 0.1 eV. The transitions between bands are smeared by 0.1 eV, and their lifetimes, which would smooth peaks and dips, are left out.", "A reflectance is a flat surface's at normal incidence, and the colour is that of its mirror reflection in daylight. They and ε are means over polarisations. The film is free-standing and has that mean ε, and the sunlight is AM1.5G. The sphere is far smaller than the wavelength, and a value for a range is a mean over photon energy.", "r²SCAN puts the filled d bands of Cu too high, so any transitions from them begin too low, in a true metal by some tenths of an eV.", "The lowest plasmon is taken as the first energy at which ε₁ rises through zero with an ε₂ under 2, or under 5 if that zero is sharp. The strongest peak of energy loss can lie far higher. Over 8 eV ε₁ often grazes zero, so the plasmon can be many eV wide, and another zero could have counted. Its energy hasn't been tested against measurement."], "structure": {"cell": {"a": 10.749, "b": 8.107, "c": 5.135}, "sites": [["Ba", "4c", 0, 0.1537, 0.25], ["Cu", "8e", 0.2982, 0, 0], ["Ga", "4c", 0, 0.5769, 0.25], ["Ga", "8g", 0.1974, 0.7735, 0.25]], "relaxed_in": "r²SCAN", "starting_structure": "a calculated one from the Open Quantum Materials Database"}, "values": {"unscreened_plasma_energy_of_free_electrons_eV": 3.1, "least_unscreened_plasma_energy_over_polarisations_eV": 2.01, "polarisation_of_plasmon_and_onset": "along b", "lowest_plasmon_eV": 12.07, "interband_onset_eV": null, "reflectance_percent": {"450 nm": 58, "550 nm": 59, "633 nm": 60, "650 nm": 60}, "permittivity_at_633_nm": {"ε1": -0.78, "ε2": 27}, "interband_ε2": {"0.5 eV": 35, "0.75 eV": 20, "1 eV": 25, "1.25 eV": 42, "1.5 eV": 38, "2 eV": 26, "3 eV": 17, "5 eV": 6.5}, "plasmonic_quality_−ε1/ε2_at_633_nm": 0.03, "colour_CIELAB": {"L*": 81, "a*": 0, "b*": 1, "C*": 1}, "sunlight_absorbed_by_an_opaque_piece_percent": 41, "daylight_through_a_10_nm_film_percent": 18, "width_of_hyperbolic_range_eV": 0.0, "absorption_of_a_small_sphere_in_water_um2_per_um3": {"400 to 700 nm": 12, "700 to 1350 nm": 3.3}, "mean_interband_ε2_from_800_to_2500_nm": 31}, "ground_state": {"method": "r²SCAN", "program": "dft", "energy_above_hull_meV_per_atom": 0, "magnetic_order": "none"}, "notes_on_the_results": {"notes": ["The free electrons' plasma energy is 3.10 eV (2.0 along a, 3.5 along b and 3.5 along c). The plasmon is given for light polarised along b, where the crystal conducts best. That polarisation's ε₁ first rises through zero at 0.67 eV, but with an ε₂ of 18 that is too damped to count as a plasmon. The lowest zero that is sharp, or has little loss, is the plasmon at 12.07 eV.", "Up to 8 eV, the mean ε₂ of the transitions between bands has a local peak of 43 at 1.3 eV. For light polarised along b, the ε₂ of the transitions between bands is already over 1 at 0.3 eV, the lowest energy that is looked at, so no onset is given. A clear window, in which it stays under 1 just above the plasmon, is looked for only where the plasmon lies under 5 eV.", "At 633 nm, by axis, ε is −8.9 + 26i along a, 1.6 + 29i along b and 5.0 + 27i along c. Depending on the polarisation, it reflects 65% along a, 59% along b and 56% along c, a contrast of 9 points.", "The absorption of a small sphere of it in water has no strong, clear peak between 0.5 and 5 eV, but rises to 80 μm² per μm³ by 5 eV. The sphere's plasmon needs ε₁ near −3.5 and a small ε₂.", "From 1.43 eV to 2.30 eV, ε₁ is negative for one polarisation and positive for another, and that is the widest of several such stretches. But to count as hyperbolic it has to be larger in size than ε₂ in both, and no such range is 0.05 eV wide. Within that stretch it comes nearest at 1.70 eV, where ε is −9.5 + 36i along a, 8.2 + 31i along b and 4.6 + 27i along c."]}, "run_times": {"this_property": ["r²SCAN single point with independent-particle optics (12 atoms, 288 k-points, 144-point k-mesh for the optics, 164 bands, k·p interpolation between the k-points): 1.9 min on 4 vCPUs (AMD EPYC)."]}}